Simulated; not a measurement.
{"formula": "Cd3(PO4)2", "space_group": "P2_1/c", "property": "spin–orbit splittings at the band edges", "method": {"name": "r²SCAN with spin–orbit coupling", "program": "dft", "known_error": "In our tests on 11 semiconductors with no atom heavier than tellurium, r²SCAN's split-off energies were typically 5% under the measured ones (in Carrier and Wei, arXiv:cond-mat/0403409), while its gaps are usually too narrow, and its spin splittings have had only one test against measurement (Sakano et al., arXiv:1205.3005)."}, "notes": ["The bands, and so the gap, were made self-consistent with spin–orbit coupling, with no atom moved.", "The crystal has an inversion, which with time reversal keeps every level twofold, so no band's spins are split.", "Coordinates of k are in the reciprocal axes of the conventional cell.", "The remaining notes are on the crystal's structure and ground state.", "The gap in r²SCAN is typically 20 to 30% too narrow, by our tests."], "caution": "The crystal's structure or ground state is in some doubt; see the notes after the results.", "structure": {"cell": {"a": 5.252, "b": 9.715, "c": 8.609, "beta": 127.88}, "sites": [["Cd", "2a", 0, 0, 0], ["Cd", "4e", 0.1611, 0.1341, 0.6731], ["P", "4e", 0.3248, 0.6855, 0.3233], ["O", "4e", 0.0719, 0.5925, 0.149], ["O", "4e", 0.2137, 0.6632, 0.7824], ["O", "4e", 0.3656, 0.6333, 0.5074], ["O", "4e", 0.3514, 0.173, 0.1436]], "relaxed_in": "r²SCAN", "starting_structure": "a guess, made by putting other elements into another crystal's structure, and relaxing or resizing it with learned potentials"}, "values": {"r²SCAN_gap_without_the_coupling_eV": 2.92, "r²SCAN_gap_with_the_coupling_eV": 2.92, "valence_top_at": "zone-boundary point k = (0.5, 0, −1)", "conduction_bottom_at": "Γ", "valence_spin_splitting_meV": 0, "valence_spin_splitting_coefficient_α_eV_Å": 0, "conduction_spin_splitting_meV": 0, "conduction_spin_splitting_coefficient_α_eV_Å": 0}, "ground_state": {"method": "r²SCAN", "program": "dft", "energy_above_hull_meV_per_atom": 0, "magnetic_order": "none"}, "notes_on_the_results": {"notes": ["Without the coupling, neither edge is a threefold level that lies clear of the other bands, so no split-off energy is given.", "The remaining notes are on the crystal's structure and ground state.", "The crystal's relaxation moved far from the starting structure."]}, "run_times": {"this_property": ["r²SCAN+SOC single point with band energies (26 atoms, 36 k-points, with a search for the band edges over many further k-points): 24 s on 16 vCPUs (Intel Xeon)."]}}